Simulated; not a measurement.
{"formula": "CaNi(CO3)2", "space_group": "R-3", "property": "surface energy and band edges", "of": {"face": "(1 0 -1 4)", "termination": "O, with O at 0.25 Å and C at 0.79 Å beneath it as cut"}, "method": {"name": "r²SCAN+U (U = 2.4 eV on Ni) on a slab, with HSE06 for the band edges that are marked so", "program": "dft", "known_error": "Magnets with a gap are untested, and on ten faces of other crystals ionisation energies were on average 0.8 eV too low in r²SCAN and 0.4 eV off in HSE06, and up to 1.7 and 1.1 too low. No slab in those tests had a U."}, "notes": ["The slab was started in the crystal's magnetic order, and no other was tried at the face.", "The band edges are the crystal's own, and leave out the face's states in the gap.", "The moments are sizes, for each element's outermost atoms, however deep those lie. Each is within a sphere whose radius is about 0.4 of its atom's shortest bond, so a change in that bond at the face changes the value by that alone.", "The cut breaks 5.5 Ca–O (2.36 Å) and 5.5 Ni–O (2.07 Å) bonds per nm², for the two new faces together.", "With a U, the d or f electrons at a face may have several states, and no other was sought.", "The slab is bare and stoichiometric. A learned potential (PET-OMat) chose its cut and starting positions, from which r²SCAN+U relaxed it, with its middle held. A reconstruction may have been missed.", "The remaining notes are on the crystal's structure and ground state.", "In our tests on oxides of divalent Mn or Ni, the gap in r²SCAN with a U was mostly too narrow, by up to 1.8 eV.", "r²SCAN+U can choose the wrong magnetic order, or give one to a crystal that really has none."], "caution": "The crystal's structure or ground state is in some doubt; see the notes after the results.", "values": {"surface_energy_J_per_m2": 0.56, "ionisation_energy_eV": 6.58, "electron_affinity_eV": 2.66, "ionisation_energy_hse06_eV": 7.44, "electron_affinity_hse06_eV": 2.18, "gap_at_face_eV": 3.21, "filled_surface_states_above_valence_top_eV": 0.3, "empty_surface_states_below_conduction_bottom_eV": 0.41, "tensile_surface_stress_averaged_over_directions_N_per_m": 1.2, "outer_atoms_move_out_from_slab_middle_A": {"O": -0.13}, "moment_within_spheres_of_topmost_atoms_μB": {"Ni": 1.7}, "their_moment_within_spheres_in_the_crystal_μB": {"Ni": 1.73}}, "structure": {"cell": {"a": 4.787, "c": 15.904}, "sites": [["Ca", "3a", 0, 0, 0], ["Ni", "3b", 0, 0, 0.5], ["C", "6c", 0, 0, 0.2412], ["O", "18f", 0.0294, 0.282, 0.2428]], "relaxed_in": "r²SCAN+U (U = 2.4 eV on Ni)", "starting_structure": "a calculated one from the Alexandria database", "slab": {"atoms": 60, "thickness_A": 17.2, "surface_cell": {"a": 4.79, "b": 7.66, "gamma": 90.0}}}, "ground_state": {"method": "r²SCAN+U", "program": "dft", "energy_above_hull_meV_per_atom": 3, "magnetic_order": "ferromagnetic", "kind_of_order_is_decided_in_this_method": false}, "notes_on_the_results": {"notes": ["The remaining notes are on the crystal's structure and ground state.", "The magnetic order is undecided, since the lowest states are too close to rank with confidence.", "The gap depends on the order: in r²SCAN+U and on the same k-points, another state, with opposed spins and no net moment, has a gap that is 0.10 eV wider."]}, "run_times": {"this_property": ["The learned potential PET-OMat, first guess at the structure, which DFT may not use (10 atoms): 6 s on 4 vCPUs (AMD EPYC).", "The learned potential PET-OMat, screening and relaxations of candidate slabs, 4 runs: from 94 s (at most 96 atoms, 1 face) to 6.2 min (at most 96 atoms, 12 faces) on 16 vCPUs (AMD EPYC), summing to 15 min.", "r²SCAN+U relaxation in a fixed cell (40 atoms, 12 k-points, spin-polarised, cell with vacuum, 5 steps): 24 s on 16 vCPUs (AMD EPYC).", "r²SCAN+U single point (40 atoms, 15 k-points, spin-polarised, cell with vacuum): 4 s on one H100 GPU.", "r²SCAN+U single point (10 atoms, 135 k-points, spin-polarised): 8 s on 4 vCPUs (AMD EPYC 9R45).", "r²SCAN+U relaxation in a fixed cell, 5 runs (spin-polarised, cell with vacuum): from 26 s (30 atoms, 12 k-points, 7 steps) to 58 s (60 atoms, 12 k-points, 5 steps) on 16 vCPUs, summing to 4.0 min.", "r²SCAN+U single point, 9 runs (spin-polarised): from 10 s (20 atoms, 75 k-points) to 54 s (60 atoms, 15 k-points, cell with vacuum) on 16 vCPUs (AMD EPYC), summing to 4.5 min.", "r²SCAN+U single point (10 atoms, 140 k-points, spin-polarised): 16 s on 4 vCPUs (AMD EPYC).", "r²SCAN+U single point with band energies, 3 runs (spin-polarised, cell with vacuum): from 98 s (50 atoms, 20 k-points, bands at 38 k-points) to 1.7 min (60 atoms, 15 k-points, bands at 29 k-points) on 16 vCPUs (AMD EPYC), summing to 4.9 min.", "r²SCAN+U single point with band energies, 2 runs (10 atoms, bands at 1 k-point, spin-polarised): 7 s (4×4×4 k-mesh) and 8 s (81 k-points) on 4 vCPUs.", "HSE06 single point with band energies (10 atoms, 4×4×4 k-mesh, bands at 1 k-point, spin-polarised): 18 s on 16 vCPUs (AMD EPYC).", "HSE06 single point, 3 runs (spin-polarised, cell with vacuum): from 69 s (30 atoms, 9 k-points) to 2.1 min (40 atoms, 6 k-points) on 16 vCPUs (AMD EPYC), summing to 5.1 min.", "Together these used 9.2 vCPU-hours and 4 s of an H100.", "These runs were for 3 cuts of its faces together."]}}